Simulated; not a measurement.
{"material": "InP/Zn₀.₃₇₅Mg₀.₆₂₅Se on InP(110)", "family": "junctions between semiconductors of different families", "design": {"substrate": "InP", "face": "110", "first": "InP", "second": "Zn0.375Mg0.625Se"}, "junction": "InP/Zn₀.₃₇₅Mg₀.₆₂₅Se on InP(110)", "substrate": "InP", "face": "110", "method": "VASP. Each layer is strained to the substrate's lattice and relaxed in r²SCAN+rVV10. Its band edges are HSE06's, plus the shift that spin–orbit coupling gives the valence edge in r²SCAN. A superlattice of the two, relaxed in r²SCAN, lines them up. An alloy's conduction edge is the centre of its lowest unfolded valley. Its valence edge comes from the centre of its cell's three top levels, split again by the standard three-band formula, with its parents' calculated splitting under this strain and the cell's own strength of spin–orbit coupling.", "check_against_measurements": {"summary": "Against 14 measured junctions between families, the barrier for holes missed by 0.38 eV on average and by up to 0.75. Ten have germanium or its tin alloy as one side, six of them from one laboratory, and all ten steps came out too large in size. Only two join a III–V to a II–VI, and both came out about 0.2 eV too small. The other two, with silicon and copper chloride, came out 0.6 eV too small, and silicon-rich layers were left out of these rules after that was seen. Ten were measured on (001), where the offset depends on the interface's make-up, and all were calculated on (110). Barriers for electrons missed by 0.34 on average, their changes were no better than predicting none, and the gaps weren't scored.", "properties": {"barrier for holes": {"bar": "missed, with values 0.38 eV off on average against a bar of 0.34, though its error in a change is 0.17 where predicting no change has 0.49", "least_change_taken_as_resolved": "0.65 eV"}}, "failed": {"barrier for electrons": "an error in a change of 0.34 eV, against a bar of 0.17 and 0.33 for predicting no change"}}, "limits": "The atoms are at rest and the interfaces abrupt. Each layer is taken as coherent and uniform, whether or not it could be grown so. This method's gaps are mostly too small, by up to about 0.3 eV in cubic III–V compounds, 0.5 in cubic II–VI ones and 0.9 in ZnO, so it can close a narrow gap that is really open. Real interfaces between families mix and dope each other, which is left out. Against the centre of the top levels in cells of 256 atoms, in r²SCAN without spin–orbit coupling, an alloy's valence edge was mostly within 0.04 eV, but up to 0.12 too low in alloys of very unlike anions, whose highest, partly localised level lay up to 0.18 above it. The small cell also mixes the valleys, so the conduction edge can lie 0.3 eV above the cell's lowest level, and is then uncertain by about 0.1.", "definition": "A barrier is the step in energy that a carrier meets in passing from the first layer into the second, as the mean of the superlattice's two interfaces. For electrons it is the second layer's conduction edge less the first's, and for holes the first layer's valence edge less the second's.", "barriers_eV": {"HSE06": {"electrons": 0.512, "holes": 1.048}, "HSE06 with spin–orbit coupling": {"electrons": 0.512, "holes": 0.982}}, "alignment_as_calculated": "of type I, with both carriers in the first layer, though its smaller barrier is near enough to zero for the method's error to change the type", "first_layer": {"material": "InP", "cell": "four atoms", "unstrained_a_by_Vegards_law_A": 5.885, "mean_strain_in_plane_percent": 0.0, "strain_along_growth_axis_percent": -0.0, "mean_tensile_stress_in_plane_GPa": -0.0, "mean_bond_lengths_A": {"In–P": 2.548}, "band_gap_eV": {"HSE06": 1.411, "HSE06 with spin–orbit coupling": 1.384}, "HSE06_valleys_above_conduction_edge_eV": {"Γ": [0.0], "L": [0.81, 0.81, 0.81, 0.81], "X": [0.97, 0.97, 0.97], "Δ": [1.04, 1.04, 1.04]}, "r2SCAN_splitting_of_top_two_valence_bands_eV": 0.0, "structure_before_relaxing": {"cell_A": [[4.161, 0.0, 0.0], [0.0, 5.885, 0.0], [0.0, 0.0, 4.161]], "symbols": ["In", "P", "In", "P"], "positions_A": [[0.0, 0.0, 1.04], [0.0, 1.471, 3.121], [2.081, 2.942, 3.121], [2.081, 4.414, 1.04]]}, "structure_after_relaxing": {"cell_A": [[4.161, 0.0, 0.0], [0.0, 5.885, 0.0], [0.0, 0.0, 4.161]], "symbols": ["In", "P", "In", "P"], "positions_A": [[0.0, 0.0, 1.04], [0.0, 1.471, 3.121], [2.081, 2.942, 3.121], [2.081, 4.414, 1.04]]}}, "second_layer": {"material": "Zn0.375Mg0.625Se", "cell": "one special quasirandom structure of 32 atoms", "unstrained_a_by_Vegards_law_A": 5.826, "mean_strain_in_plane_percent": 1.01, "strain_along_growth_axis_percent": -0.91, "mean_tensile_stress_in_plane_GPa": 0.9, "mean_bond_lengths_A": {"Mg–Se": 2.567, "Zn–Se": 2.477}, "band_gap_eV": {"HSE06": 2.971, "HSE06 with spin–orbit coupling": 2.878}, "HSE06_valleys_above_conduction_edge_eV": {"Γ": [0.0], "X": [1.05, 1.05, 1.03], "Δ": [1.22, 1.22, 1.2], "L": [1.36, 1.36, 1.47, 1.51]}, "splitting_of_top_two_valence_bands_from_its_parents_under_this_strain_eV": 0.076, "small_cells_own_highest_level_above_the_valence_edge_eV": 0.004, "structure_before_relaxing": {"cell_A": [[8.323, 0.0, 0.0], [0.0, 11.77, 0.0], [0.0, 0.0, 8.19]], "symbols": ["Zn", "Se", "Zn", "Se", "Mg", "Se", "Zn", "Se", "Zn", "Se", "Mg", "Se", "Zn", "Se", "Mg", "Se", "Mg", "Se", "Mg", "Se", "Mg", "Se", "Mg", "Se", "Zn", "Se", "Mg", "Se", "Mg", "Se", "Mg", "Se"], "positions_A": [[0.0, 0.0, 1.024], [0.0, 1.471, 3.071], [2.081, 2.942, 3.071], [2.081, 4.414, 1.024], [0.0, 0.0, 5.118], [0.0, 1.471, 7.166], [2.081, 2.942, 7.166], [2.081, 4.414, 5.118], [0.0, 5.885, 1.024], [0.0, 7.356, 3.071], [2.081, 8.828, 3.071], [2.081, 10.299, 1.024], [0.0, 5.885, 5.118], [0.0, 7.356, 7.166], [2.081, 8.828, 7.166], [2.081, 10.299, 5.118], [4.161, 0.0, 1.024], [4.161, 1.471, 3.071], [6.242, 2.942, 3.071], [6.242, 4.414, 1.024], [4.161, 0.0, 5.118], [4.161, 1.471, 7.166], [6.242, 2.942, 7.166], [6.242, 4.414, 5.118], [4.161, 5.885, 1.024], [4.161, 7.356, 3.071], [6.242, 8.828, 3.071], [6.242, 10.299, 1.024], [4.161, 5.885, 5.118], [4.161, 7.356, 7.166], [6.242, 8.828, 7.166], [6.242, 10.299, 5.118]]}, "structure_after_relaxing": {"cell_A": [[8.323, 0.0, 0.0], [0.0, 11.77, 0.0], [0.0, 0.0, 8.164]], "symbols": ["Zn", "Se", "Zn", "Se", "Mg", "Se", "Zn", "Se", "Zn", "Se", "Mg", "Se", "Zn", "Se", "Mg", "Se", "Mg", "Se", "Mg", "Se", "Mg", "Se", "Mg", "Se", "Zn", "Se", "Mg", "Se", "Mg", "Se", "Mg", "Se"], "positions_A": [[0.04, 0.047, 1.017], [0.056, 1.507, 3.0], [2.051, 2.972, 3.038], [2.077, 4.423, 1.021], [0.003, 0.022, 5.103], [0.057, 1.51, 7.202], [2.053, 2.973, 7.167], [2.023, 4.356, 5.102], [0.019, 5.834, 1.018], [0.023, 7.228, 3.063], [2.07, 8.779, 3.033], [2.027, 10.353, 1.02], [0.03, 5.823, 5.106], [0.009, 7.235, 7.143], [2.064, 8.778, 7.171], [2.059, 10.269, 5.103], [4.157, 0.031, 1.02], [4.092, 1.574, 3.061], [6.254, 2.963, 3.037], [6.237, 4.525, 1.022], [4.106, 0.027, 5.103], [4.094, 1.574, 7.144], [6.254, 2.967, 7.169], [6.312, 4.453, 5.102], [4.136, 5.84, 1.026], [4.168, 7.312, 2.999], [6.288, 8.782, 3.036], [6.327, 10.386, 1.02], [4.157, 5.842, 5.102], [4.154, 7.303, 7.209], [6.258, 8.78, 7.169], [6.22, 10.311, 5.103]]}}, "superlattice_before_relaxing": {"cell_A": [[8.323, 0.0, 0.0], [0.0, 11.77, 0.0], [0.0, 0.0, 32.974]], "symbols": ["In", "P", "In", "P", "In", "P", "In", "P", "In", "P", "In", "P", "In", "P", "In", "P", "In", "P", "In", "P", "In", "P", "In", "P", "In", "P", "In", "P", "In", "P", "In", "P", "In", "P", "In", "P", "In", "P", "In", "P", "In", "P", "In", "P", "In", "P", "In", "P", "In", "P", "In", "P", "In", "P", "In", "P", "In", "P", "In", "P", "In", "P", "In", "P", "Zn", "Se", "Zn", "Se", "Mg", "Se", "Zn", "Se", "Zn", "Se", "Mg", "Se", "Zn", "Se", "Mg", "Se", "Mg", "Se", "Mg", "Se", "Mg", "Se", "Mg", "Se", "Zn", "Se", "Mg", "Se", "Mg", "Se", "Mg", "Se", "Zn", "Se", "Zn", "Se", "Mg", "Se", "Zn", "Se", "Zn", "Se", "Mg", "Se", "Zn", "Se", "Mg", "Se", "Mg", "Se", "Mg", "Se", "Mg", "Se", "Mg", "Se", "Zn", "Se", "Mg", "Se", "Mg", "Se", "Mg", "Se"], "positions_A": [[0.0, 0.0, 1.04], [0.0, 1.471, 3.121], [2.081, 2.942, 3.121], [2.081, 4.414, 1.04], [0.0, 0.0, 5.202], [0.0, 1.471, 7.282], [2.081, 2.942, 7.282], [2.081, 4.414, 5.202], [0.0, 0.0, 9.363], [0.0, 1.471, 11.444], [2.081, 2.942, 11.444], [2.081, 4.414, 9.363], [0.0, 0.0, 13.524], [0.0, 1.471, 15.605], [2.081, 2.942, 15.605], [2.081, 4.414, 13.524], [0.0, 5.885, 1.04], [0.0, 7.356, 3.121], [2.081, 8.828, 3.121], [2.081, 10.299, 1.04], [0.0, 5.885, 5.202], [0.0, 7.356, 7.282], [2.081, 8.828, 7.282], [2.081, 10.299, 5.202], [0.0, 5.885, 9.363], [0.0, 7.356, 11.444], [2.081, 8.828, 11.444], [2.081, 10.299, 9.363], [0.0, 5.885, 13.524], [0.0, 7.356, 15.605], [2.081, 8.828, 15.605], [2.081, 10.299, 13.524], [4.161, 0.0, 1.04], [4.161, 1.471, 3.121], [6.242, 2.942, 3.121], [6.242, 4.414, 1.04], [4.161, 0.0, 5.202], [4.161, 1.471, 7.282], [6.242, 2.942, 7.282], [6.242, 4.414, 5.202], [4.161, 0.0, 9.363], [4.161, 1.471, 11.444], [6.242, 2.942, 11.444], [6.242, 4.414, 9.363], [4.161, 0.0, 13.524], [4.161, 1.471, 15.605], [6.242, 2.942, 15.605], [6.242, 4.414, 13.524], [4.161, 5.885, 1.04], [4.161, 7.356, 3.121], [6.242, 8.828, 3.121], [6.242, 10.299, 1.04], [4.161, 5.885, 5.202], [4.161, 7.356, 7.282], [6.242, 8.828, 7.282], [6.242, 10.299, 5.202], [4.161, 5.885, 9.363], [4.161, 7.356, 11.444], [6.242, 8.828, 11.444], [6.242, 10.299, 9.363], [4.161, 5.885, 13.524], [4.161, 7.356, 15.605], [6.242, 8.828, 15.605], [6.242, 10.299, 13.524], [0.04, 0.047, 17.662], [0.056, 1.507, 19.646], [2.051, 2.972, 19.683], [2.077, 4.423, 17.666], [0.003, 0.022, 21.748], [0.057, 1.51, 23.847], [2.053, 2.973, 23.812], [2.023, 4.356, 21.748], [0.019, 5.834, 17.663], [0.023, 7.228, 19.708], [2.07, 8.779, 19.679], [2.027, 10.353, 17.665], [0.03, 5.823, 21.752], [0.009, 7.235, 23.788], [2.064, 8.778, 23.816], [2.059, 10.269, 21.748], [4.157, 0.031, 17.666], [4.092, 1.574, 19.706], [6.254, 2.963, 19.682], [6.237, 4.525, 17.667], [4.106, 0.027, 21.748], [4.094, 1.574, 23.789], [6.254, 2.967, 23.814], [6.312, 4.453, 21.747], [4.136, 5.84, 17.671], [4.168, 7.312, 19.644], [6.288, 8.782, 19.681], [6.327, 10.386, 17.665], [4.157, 5.842, 21.747], [4.154, 7.303, 23.854], [6.258, 8.78, 23.815], [6.22, 10.311, 21.748], [0.04, 0.047, 25.826], [0.056, 1.507, 27.81], [2.051, 2.972, 27.847], [2.077, 4.423, 25.83], [0.003, 0.022, 29.912], [0.057, 1.51, 32.011], [2.053, 2.973, 31.977], [2.023, 4.356, 29.912], [0.019, 5.834, 25.827], [0.023, 7.228, 27.872], [2.07, 8.779, 27.843], [2.027, 10.353, 25.829], [0.03, 5.823, 29.916], [0.009, 7.235, 31.952], [2.064, 8.778, 31.98], [2.059, 10.269, 29.912], [4.157, 0.031, 25.83], [4.092, 1.574, 27.871], [6.254, 2.963, 27.847], [6.237, 4.525, 25.831], [4.106, 0.027, 29.912], [4.094, 1.574, 31.954], [6.254, 2.967, 31.978], [6.312, 4.453, 29.911], [4.136, 5.84, 25.835], [4.168, 7.312, 27.809], [6.288, 8.782, 27.845], [6.327, 10.386, 25.829], [4.157, 5.842, 29.911], [4.154, 7.303, 32.019], [6.258, 8.78, 31.979], [6.22, 10.311, 29.912]]}, "superlattice_after_relaxing": {"cell_A": [[8.323, 0.0, 0.0], [0.0, 11.77, 0.0], [0.0, 0.0, 32.974]], "symbols": ["In", "P", "In", "P", "In", "P", "In", "P", "In", "P", "In", "P", "In", "P", "In", "P", "In", "P", "In", "P", "In", "P", "In", "P", "In", "P", "In", "P", "In", "P", "In", "P", "In", "P", "In", "P", "In", "P", "In", "P", "In", "P", "In", "P", "In", "P", "In", "P", "In", "P", "In", "P", "In", "P", "In", "P", "In", "P", "In", "P", "In", "P", "In", "P", "Zn", "Se", "Zn", "Se", "Mg", "Se", "Zn", "Se", "Zn", "Se", "Mg", "Se", "Zn", "Se", "Mg", "Se", "Mg", "Se", "Mg", "Se", "Mg", "Se", "Mg", "Se", "Zn", "Se", "Mg", "Se", "Mg", "Se", "Mg", "Se", "Zn", "Se", "Zn", "Se", "Mg", "Se", "Zn", "Se", "Zn", "Se", "Mg", "Se", "Zn", "Se", "Mg", "Se", "Mg", "Se", "Mg", "Se", "Mg", "Se", "Mg", "Se", "Zn", "Se", "Mg", "Se", "Mg", "Se", "Mg", "Se"], "positions_A": [[0.005, -0.055, 1.163], [-0.005, 1.503, 3.161], [2.079, 2.966, 3.105], [2.075, 4.366, 0.972], [-0.003, 0.016, 5.233], [-0.001, 1.492, 7.31], [2.079, 2.966, 7.286], [2.079, 4.435, 5.198], [0.0, 0.022, 9.394], [0.0, 1.483, 11.482], [2.082, 2.958, 11.463], [2.08, 4.428, 9.379], [0.0, 0.024, 13.58], [0.003, 1.457, 15.686], [2.086, 2.902, 15.558], [2.079, 4.445, 13.541], [-0.004, 5.807, 1.133], [0.001, 7.387, 3.125], [2.078, 8.868, 3.126], [2.075, 10.277, 1.019], [-0.002, 5.912, 5.213], [-0.0, 7.373, 7.303], [2.079, 8.845, 7.302], [2.079, 10.316, 5.225], [0.001, 5.904, 9.39], [0.002, 7.379, 11.472], [2.083, 8.85, 11.454], [2.08, 10.321, 9.379], [0.003, 5.918, 13.565], [0.009, 7.306, 15.702], [2.074, 8.762, 15.532], [2.085, 10.323, 13.536], [4.151, -0.055, 1.152], [4.161, 1.5, 3.154], [6.239, 2.978, 3.141], [6.238, 4.391, 1.041], [4.161, 0.016, 5.228], [4.161, 1.494, 7.301], [6.242, 2.965, 7.3], [6.24, 4.44, 5.227], [4.161, 0.021, 9.38], [4.163, 1.484, 11.464], [6.243, 2.958, 11.45], [6.243, 4.434, 9.38], [4.165, 0.037, 13.566], [4.168, 1.48, 15.649], [6.246, 2.906, 15.521], [6.248, 4.449, 13.516], [4.156, 5.805, 1.16], [4.154, 7.387, 3.144], [6.239, 8.866, 3.098], [6.242, 10.292, 0.992], [4.159, 5.911, 5.227], [4.159, 7.375, 7.312], [6.242, 8.845, 7.297], [6.24, 10.308, 5.21], [4.16, 5.902, 9.394], [4.161, 7.374, 11.477], [6.241, 8.85, 11.459], [6.242, 10.319, 9.378], [4.163, 5.915, 13.573], [4.158, 7.325, 15.698], [6.255, 8.758, 15.561], [6.242, 10.313, 13.552], [0.022, 0.089, 17.575], [0.062, 1.492, 19.627], [2.052, 2.963, 19.703], [2.085, 4.484, 17.731], [0.03, 0.003, 21.722], [0.058, 1.489, 23.82], [2.054, 2.957, 23.799], [2.016, 4.35, 21.753], [0.021, 5.925, 17.592], [0.007, 7.22, 19.715], [2.06, 8.743, 19.677], [2.014, 10.35, 17.675], [0.02, 5.811, 21.736], [0.006, 7.231, 23.767], [2.061, 8.763, 23.788], [2.086, 10.262, 21.724], [4.155, 0.025, 17.666], [4.105, 1.574, 19.703], [6.271, 2.961, 19.646], [6.243, 4.542, 17.63], [4.133, 0.025, 21.739], [4.102, 1.564, 23.782], [6.264, 2.956, 23.787], [6.306, 4.435, 21.718], [4.146, 5.938, 17.578], [4.165, 7.298, 19.647], [6.273, 8.754, 19.704], [6.321, 10.368, 17.7], [4.148, 5.813, 21.731], [4.159, 7.3, 23.82], [6.266, 8.778, 23.794], [6.239, 10.312, 21.738], [0.029, 0.021, 25.798], [0.058, 1.491, 27.779], [2.053, 2.957, 27.832], [2.078, 4.411, 25.813], [0.03, -0.006, 29.865], [0.066, 1.503, 31.952], [2.056, 3.012, 32.036], [2.018, 4.32, 29.897], [0.019, 5.823, 25.796], [0.005, 7.213, 27.843], [2.058, 8.749, 27.821], [2.02, 10.327, 25.809], [0.023, 5.776, 29.861], [0.0, 7.267, 31.852], [2.068, 8.797, 31.975], [2.08, 10.251, 29.88], [4.133, 0.026, 25.822], [4.101, 1.563, 27.866], [6.263, 2.953, 27.823], [6.238, 4.508, 25.805], [4.125, 0.005, 29.897], [4.084, 1.533, 31.961], [6.252, 2.941, 31.991], [6.299, 4.414, 29.905], [4.138, 5.832, 25.796], [4.159, 7.29, 27.784], [6.268, 8.767, 27.818], [6.304, 10.373, 25.809], [4.14, 5.79, 29.86], [4.16, 7.316, 31.925], [6.253, 8.811, 31.942], [6.237, 10.312, 29.865]]}, "run_times": ["r²SCAN+rVV10 relaxation of a strained layer in VASP, 2 runs (4 to 32 atoms): 53 to 4,482 s each on 16 vCPUs (AMD EPYC, Intel Xeon).", "r²SCAN and HSE06 levels of a strained layer in VASP, 2 runs (4 to 32 atoms): 90 to 1,369 s each on 16 vCPUs (AMD EPYC, Intel Xeon).", "r²SCAN levels of a strained layer, without and with spin–orbit coupling, in VASP, 2 runs (4 to 32 atoms): 52 to 476 s each on 16 vCPUs (AMD EPYC, Intel Xeon).", "r²SCAN relaxation of the superlattice in VASP (128 atoms): 2,887 s on 60 vCPUs (AMD EPYC)."]}